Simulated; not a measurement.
{"formula": "CuRhIrS4", "space_group": "Imma", "property": "Bader charges", "method": {"name": "r²SCAN, with Bader's analysis of the density", "program": "our DFT code", "known_error": "In our tests on over 100 crystals, our DFT code's and VASP's mean charges of an element differed by 0.01 e in the median, and by about 0.3 e at most, in perchlorates, where our DFT code's match a calculation with all the electrons."}, "notes": ["A Bader charge is not an oxidation state: in a salt it's usually smaller, and in an alloy it also counts how the atoms share the space.", "Our own script averages the atoms' charges, and gives any maximum of the density on a bond between two like atoms of a non-metal or metalloid to those atoms.", "Electrons between the atoms, as in an electride, count as an atom's unless the density has a maximum there.", "The values leave out spin–orbit coupling."], "values": {"mean_charges_e": {"Cu": 0.59, "Rh": 0.62, "Ir": 0.66, "S": -0.47}, "mean_basin_volumes_Å3": {"Cu": 14.1, "Rh": 13.7, "Ir": 15.1, "S": 18.9}}, "structure": {"cell": {"a": 6.88, "b": 7.026, "c": 9.815}, "sites": [["Cu", "4e", 0, 0.25, 0.6281], ["Rh", "4c", 0.25, 0.25, 0.25], ["Ir", "4a", 0, 0, 0], ["S", "8h", 0, 0.0176, 0.2404], ["S", "8i", 0.2302, 0.25, 0.0083]], "relaxed_in": "r²SCAN", "starting_structure": "a calculated one from the Alexandria database"}, "ground_state": {"method": "r²SCAN", "program": "our DFT code", "energy_above_hull_meV_per_atom": 0, "magnetic_order": "none"}, "run_times": {"this_property": ["Our DFT code, r²SCAN single point with Bader charges (14 atoms, 7×7×7 k-mesh): 17 s on 16 vCPUs (AMD EPYC)."]}}